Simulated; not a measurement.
{"formula": "MgRh2Ga2", "space_group": "P4/mbm", "property": "electric field gradients and quadrupole couplings", "method": {"name": "r²SCAN", "program": "dft", "known_error": "In our tests on 74 crystals, 83 quadrupole couplings of various elements lay typically 10% from the measured ones, and within 25% four times in five, though small ones can be far off."}, "notes": ["The gradients are for atoms at rest. Vzz is the tensor's principal value of largest size. A coupling is the size of eQVzz/h, for the isotope's tabulated quadrupole moment Q (Stone, IAEA, INDC(NDS)-0833, 2021)."], "caution": "Some of these results are doubtful; see the notes after them.", "structure": {"cell": {"a": 7.149, "c": 2.904}, "sites": [["Mg", "2a", 0, 0, 0], ["Rh", "4h", 0.1639, 0.6639, 0.5], ["Ga", "4g", 0.3669, 0.8669, 0]], "relaxed_in": "r²SCAN", "starting_structure": "a calculated one from the Open Quantum Materials Database"}, "values": {"sites": {"Mg": {"Vzz_1e21_V_per_m2": 0.9, "asymmetry": 0.0, "isotope": "25Mg", "quadrupole_coupling_size_MHz": 4.34, "highest_NQR_line_MHz": 1.3}, "Rh": {"Vzz_1e21_V_per_m2": -6.28, "asymmetry": 0.22}, "Ga": {"Vzz_1e21_V_per_m2": -4.51, "asymmetry": 0.46, "Vzz_axis": "at right angles to c (towards a neighbouring Ga)", "isotope": "69Ga", "quadrupole_coupling_size_MHz": 18.6, "highest_NQR_line_MHz": 9.64}}}, "ground_state": {"method": "r²SCAN", "program": "dft", "energy_above_hull_meV_per_atom": 19, "magnetic_order": "none"}, "notes_on_the_results": {"notes": ["By Löwdin's projections, Ga's p orbital along the axis of Vzz holds 0.84 electrons, and the two across it 0.81 each on average. These counts move charge from anions to cations, so they compare only between sites with like neighbours, and to about 0.03 electron. In our tests an imbalance of under 0.2 electron followed the gradient poorly.", "At Mg and Rh, a coarser mesh of k-points may change the gradient by up to a quarter, or by 0.04 × 10²¹ V/m² where it is small."]}, "run_times": {"this_property": ["r²SCAN single point with electric field gradients (10 atoms, 2,560 k-points): 16 s on 16 vCPUs (AMD EPYC).", "r²SCAN single point with electric field gradients (10 atoms, 1,274 k-points): 21 s on 4 vCPUs (AMD EPYC).", "r²SCAN single point (10 atoms, 576 k-points): 19 s on 4 vCPUs (AMD EPYC).", "Together these used 6.9 vCPU-minutes."]}}